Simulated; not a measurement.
{"formula": "Na2UHfN4", "space_group": "P2/m", "property": "Bader charges", "method": {"name": "r²SCAN, with Bader's analysis of the density", "program": "our DFT code", "known_error": "In our tests on over 100 crystals, our DFT code's and VASP's mean charges of an element differed by 0.01 e in the median, and by about 0.3 e at most, in perchlorates, where our DFT code's match a calculation with all the electrons."}, "notes": ["Sites are numbered by element in the order of the structure's list, and are given only where an element's atoms differ by 0.05 e or more.", "A Bader charge is not an oxidation state: in a salt it's usually smaller, and in an alloy it also counts how the atoms share the space.", "Our own script averages the atoms' charges, and gives any maximum of the density on a bond between two like atoms of a non-metal or metalloid to those atoms.", "The values leave out spin–orbit coupling.", "The remaining notes are on the crystal's structure and ground state.", "In our tests against measurement, r²SCAN bound U₂N₃ too strongly, by 0.12 to 0.15 eV per atom, though it had UN's formation energy right.", "With spin–orbit coupling a gap in r²SCAN is usually too narrow, so it needn't be nearer the real one than the gap without."], "structure": {"cell": {"a": 5.713, "b": 3.413, "c": 5.925, "beta": 108.05}, "sites": [["Na", "1a", 0, 0, 0], ["Na", "1e", 0.5, 0.5, 0], ["U", "1f", 0, 0.5, 0.5], ["Hf", "1g", 0.5, 0, 0.5], ["N", "2m", 0.2256, 0, 0.6891], ["N", "2n", 0.2645, 0.5, 0.3129]], "relaxed_in": "r²SCAN", "starting_structure": "a calculated one from the Alexandria database"}, "values": {"mean_charges_e": {"Na": 0.85, "U": 2.48, "Hf": 2.4, "N": -1.64}, "charges_of_unlike_sites_e": {"N1": -1.6, "N2": -1.68}, "mean_basin_volumes_Å3": {"Na": 8.6, "U": 15.2, "Hf": 11.2, "N": 16.5}}, "ground_state": {"method": "r²SCAN", "program": "our DFT code", "energy_above_hull_meV_per_atom": 0, "magnetic_order": "none"}, "notes_on_the_results": {"notes": ["The remaining notes are on the crystal's structure and ground state.", "At its size, the gap in r²SCAN is typically 20 to 40% too narrow, by our tests, and can be under half the real one."]}, "run_times": {"this_property": ["Our DFT code, r²SCAN single point with Bader charges (8 atoms, 336 k-points): 26 s on 4 vCPUs (AMD EPYC)."]}}